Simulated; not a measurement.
{"material": "amorphous Ti₀.₉Tb₀.₁O₁.₉₅ on 4H-SiC", "family": "amorphous insulators on GaN and silicon carbide", "design": {"channel": "4H-SiC", "host": "Ti", "guest": "Tb", "share": 0.1, "nitrogen": 0}, "what": "one periodic stack of amorphous Ti₀.₉Tb₀.₁O₁.₉₅ and 4H-SiC(0001), with two interfaces", "formula": "Tb4Ti31C120H24O80Si120", "method": "Quenched from the melt with the learned potential PET-MAD, and partly relaxed in r²SCAN (our DFT code) with the channel's inner planes held. The barriers use this stack's line-up, HSE06 edges for the channel, and dielectric-dependent PBE0 edges for the vibrating glass. The channel is two mirrored halves, whose backs are capped with hydrogen and face each other across a gap.", "check_against_measurements": {"summary": "Barriers for holes were compared with 18 photoemission values from three groups, mostly of simple oxides on GaN. A change of insulator within one group's values was 0.63 eV off, against 1.03 eV for predicting no change, but among the metal oxides alone it was hardly better than predicting no change. Barriers for electrons failed the same check (1.6 eV off, no better than no change), and oxynitrides, the interface's own dipole and the other properties are unchecked.", "properties": {"barrier for holes": {"bar": "missed, with an error in a change of 0.63 eV, where 0.5 was allowed and predicting no change gives 1.03", "least_change_taken_as_resolved": "0.65 eV"}}, "failed": {"barrier for electrons": "an error in a change of 1.63 eV, against a bar of 0.50 and 1.60 for predicting no change"}}, "known_limit": "Against 12 measured cases on GaN and SiC, ten of this method's conduction edges were within about 0.8 eV, as often high as low. MgO's was about 3 eV too low, and that of an oxide of Al and Ti 1.5 eV too high. So a change in the barrier for electrons between insulators was no better than predicting none. Where our DFT code holds a lanthanide's 4f shell in the core, it uses pslibrary's PAW files with an added f projector. That projector was set by agreement with VASP, so a repeat in VASP isn't wholly independent.", "caveats": ["The learned potential treated Tb as Y. DFT has Tb with its 4f shell in the core, so the edges leave out any 4f levels.", "By our own rule, a cell is partly crystallised if its cations' strongest Bragg peak is over half a perfect crystal's. Glassy ones have 0.15 to 0.4 of it, and some lie between.", "The hybrid's gaps of these glasses can miss those of real films by about 2 eV either way. Silica's is 9.9 eV against a measured 8.9 (Afanas'ev and Stesmans, 2000), and MgO's barriers on GaN are 2.3 eV for holes and 0.1 for electrons, against a measured 1.2 and 2.8 (Supardan and colleagues, 2019)."], "quench_ps": 13.8, "partly_crystallised": false, "strongest_bragg_peak_of_the_cations": 0.349, "barriers_ev": {"electrons": -0.503, "holes": 2.07}, "r2scan_gap_at_one_k_point_ev": 1.691, "largest_force_left_ev_angstrom": 0.027, "structure_from_learned_potential": {"lattice_angstrom": [[9.228, 5.328, 0.0], [-9.228, 5.328, 0.0], [0.0, 0.0, 44.936]], "sites_fractional": [["Si", 0.9953, 0.4966, 0.6093], ["Si", 0.1676, 0.8314, 0.6112], ["Si", 0.999, 0.9966, 0.6126], ["Si", 0.1649, 0.331, 0.6102], ["Si", 0.3326, 0.667, 0.6094], ["Si", 0.3297, 0.1668, 0.6106], ["Si", 0.4969, 0.4973, 0.6105], ["Si", 0.666, 0.8354, 0.6103], ["Si", 0.4985, 0.9985, 0.6101], ["Si", 0.6636, 0.3326, 0.6088], ["Si", 0.829, 0.6633, 0.6107], ["Si", 0.8304, 0.1656, 0.6094], ["C", 0.1643, 0.6643, 0.5962], ["C", 0.3322, 0.0001, 0.5969], ["C", 0.1631, 0.1637, 0.5962], ["C", 0.332, 0.4994, 0.5965], ["C", 0.4992, 0.8333, 0.5955], ["C", 0.497, 0.3321, 0.5957], ["C", 0.6638, 0.6663, 0.5968], ["C", 0.8341, 0.9997, 0.5966], ["C", 0.6635, 0.1654, 0.5956], ["C", 0.8305, 0.4993, 0.5952], ["C", 0.9988, 0.8299, 0.5976], ["C", 0.9987, 0.3315, 0.596], ["Si", 0.1661, 0.6664, 0.5541], ["Si", 0.333, 0.0002, 0.5544], ["Si", 0.1655, 0.1657, 0.5543], ["Si", 0.3333, 0.4999, 0.5541], ["Si", 0.5, 0.8335, 0.5538], ["Si", 0.4992, 0.333, 0.5539], ["Si", 0.666, 0.6666, 0.5543], ["Si", 0.8339, 0.0, 0.5544], ["Si", 0.6658, 0.1662, 0.5537], ["Si", 0.8329, 0.5003, 0.5537], ["Si", 0.9998, 0.8327, 0.5548], ["Si", 0.9999, 0.3328, 0.554], ["C", 0.1667, 0.5, 0.5399], ["C", 0.3333, 0.8333, 0.5399], ["C", 0.1667, 1.0, 0.5399], ["C", 0.3333, 0.3333, 0.5399], ["C", 0.5, 0.6667, 0.5399], ["C", 0.5, 0.1667, 0.5399], ["C", 0.6667, 0.5, 0.5399], ["C", 0.8333, 0.8333, 0.5399], ["C", 0.6667, 1.0, 0.5399], ["C", 0.8333, 0.3333, 0.5399], ["C", 0.0, 0.6667, 0.5399], ["C", 0.0, 0.1667, 0.5399], ["Si", 0.1667, 0.5, 0.4978], ["Si", 0.3333, 0.8333, 0.4978], ["Si", 0.1667, 1.0, 0.4978], ["Si", 0.3333, 0.3333, 0.4978], ["Si", 0.5, 0.6667, 0.4978], ["Si", 0.5, 0.1667, 0.4978], ["Si", 0.6667, 0.5, 0.4978], ["Si", 0.8333, 0.8333, 0.4978], ["Si", 0.6667, 1.0, 0.4978], ["Si", 0.8333, 0.3333, 0.4978], ["Si", 0.0, 0.6667, 0.4978], ["Si", 0.0, 0.1667, 0.4978], ["C", 0.1667, 0.6667, 0.4837], ["C", 0.3333, 0.0, 0.4837], ["C", 0.1667, 0.1667, 0.4837], ["C", 0.3333, 0.5, 0.4837], ["C", 0.5, 0.8333, 0.4837], ["C", 0.5, 0.3333, 0.4837], ["C", 0.6667, 0.6667, 0.4837], ["C", 0.8333, 0.0, 0.4837], ["C", 0.6667, 0.1667, 0.4837], ["C", 0.8333, 0.5, 0.4837], ["C", 0.0, 0.8333, 0.4837], ["C", 0.0, 0.3333, 0.4837], ["Si", 0.1667, 0.6667, 0.4417], ["Si", 0.3333, 0.0, 0.4417], ["Si", 0.1667, 0.1667, 0.4417], ["Si", 0.3333, 0.5, 0.4417], ["Si", 0.5, 0.8333, 0.4417], ["Si", 0.5, 0.3333, 0.4417], ["Si", 0.6667, 0.6667, 0.4417], ["Si", 0.8333, 0.0, 0.4417], ["Si", 0.6667, 0.1667, 0.4417], ["Si", 0.8333, 0.5, 0.4417], ["Si", 0.0, 0.8333, 0.4417], ["Si", 0.0, 0.3333, 0.4417], ["C", 1.0, 0.5, 0.4279], ["C", 0.1667, 0.8333, 0.4279], ["C", 0.0, 0.0, 0.4279], ["C", 0.1667, 0.3333, 0.4279], ["C", 0.3333, 0.6667, 0.4279], ["C", 0.3333, 0.1667, 0.4279], ["C", 0.5, 0.5, 0.4279], ["C", 0.6667, 0.8333, 0.4279], ["C", 0.5, 1.0, 0.4279], ["C", 0.6667, 0.3333, 0.4279], ["C", 0.8333, 0.6667, 0.4279], ["C", 0.8333, 0.1667, 0.4279], ["Si", 1.0, 0.5, 0.3857], ["Si", 0.1667, 0.8333, 0.3857], ["Si", 0.0, 0.0, 0.3857], ["Si", 0.1667, 0.3333, 0.3857], ["Si", 0.3333, 0.6667, 0.3857], ["Si", 0.3333, 0.1667, 0.3857], ["Si", 0.5, 0.5, 0.3857], ["Si", 0.6667, 0.8333, 0.3857], ["Si", 0.5, 1.0, 0.3857], ["Si", 0.6667, 0.3333, 0.3857], ["Si", 0.8333, 0.6667, 0.3857], ["Si", 0.8333, 0.1667, 0.3857], ["C", 0.1667, 0.6667, 0.3717], ["C", 0.3333, 0.0, 0.3717], ["C", 0.1667, 0.1667, 0.3717], ["C", 0.3333, 0.5, 0.3717], ["C", 0.5, 0.8333, 0.3717], ["C", 0.5, 0.3333, 0.3717], ["C", 0.6667, 0.6667, 0.3717], ["C", 0.8333, 0.0, 0.3717], ["C", 0.6667, 0.1667, 0.3717], ["C", 0.8333, 0.5, 0.3717], ["C", 0.0, 0.8333, 0.3717], ["C", 0.0, 0.3333, 0.3717], ["H", 0.1667, 0.6667, 0.3479], ["H", 0.3333, 0.0, 0.3479], ["H", 0.1667, 0.1667, 0.3479], ["H", 0.3333, 0.5, 0.3479], ["H", 0.5, 0.8333, 0.3479], ["H", 0.5, 0.3333, 0.3479], ["H", 0.6667, 0.6667, 0.3479], ["H", 0.8333, 0.0, 0.3479], ["H", 0.6667, 0.1667, 0.3479], ["H", 0.8333, 0.5, 0.3479], ["H", 0.0, 0.8333, 0.3479], ["H", 0.0, 0.3333, 0.3479], ["Si", 0.9992, 0.5039, 0.9997], ["Si", 0.1678, 0.8332, 0.9975], ["Si", 0.9996, 0.0047, 0.0002], ["Si", 0.1695, 0.3388, 0.9996], ["Si", 0.3304, 0.6709, 0.9971], ["Si", 0.3365, 0.1738, 0.0004], ["Si", 0.5037, 0.506, 0.0009], ["Si", 0.6698, 0.8368, 0.0001], ["Si", 0.5032, 0.0058, 0.999], ["Si", 0.6672, 0.3366, 0.0011], ["Si", 0.8342, 0.6684, 0.9995], ["Si", 0.8322, 0.1678, 0.0004], ["C", 0.1663, 0.6687, 0.0138], ["C", 0.3337, 0.0029, 0.0124], ["C", 0.1678, 0.1705, 0.0136], ["C", 0.3355, 0.5058, 0.0131], ["C", 0.5005, 0.8362, 0.0123], ["C", 0.502, 0.3383, 0.0149], ["C", 0.6694, 0.671, 0.0144], ["C", 0.8335, 0.0029, 0.0147], ["C", 0.668, 0.1705, 0.0145], ["C", 0.8333, 0.5027, 0.0144], ["C", 0.0018, 0.8368, 0.0125], ["C", 0.0006, 0.3358, 0.0131], ["Si", 0.1668, 0.6672, 0.0555], ["Si", 0.3331, 1.0, 0.0552], ["Si", 0.1668, 0.1673, 0.0559], ["Si", 0.3336, 0.5015, 0.0555], ["Si", 0.4996, 0.8335, 0.0551], ["Si", 0.5004, 0.3342, 0.0564], ["Si", 0.6673, 0.6674, 0.0561], ["Si", 0.8331, 0.0003, 0.0563], ["Si", 0.6668, 0.1671, 0.0561], ["Si", 0.8335, 0.5007, 0.0561], ["Si", 0.0006, 0.8337, 0.0552], ["Si", 0.0002, 0.3339, 0.0556], ["C", 0.1667, 0.5, 0.0699], ["C", 0.3333, 0.8333, 0.0699], ["C", 0.1667, 1.0, 0.0699], ["C", 0.3333, 0.3333, 0.0699], ["C", 0.5, 0.6667, 0.0699], ["C", 0.5, 0.1667, 0.0699], ["C", 0.6667, 0.5, 0.0699], ["C", 0.8333, 0.8333, 0.0699], ["C", 0.6667, 1.0, 0.0699], ["C", 0.8333, 0.3333, 0.0699], ["C", 0.0, 0.6667, 0.0699], ["C", 0.0, 0.1667, 0.0699], ["Si", 0.1667, 0.5, 0.1121], ["Si", 0.3333, 0.8333, 0.1121], ["Si", 0.1667, 1.0, 0.1121], ["Si", 0.3333, 0.3333, 0.1121], ["Si", 0.5, 0.6667, 0.1121], ["Si", 0.5, 0.1667, 0.1121], ["Si", 0.6667, 0.5, 0.1121], ["Si", 0.8333, 0.8333, 0.1121], ["Si", 0.6667, 1.0, 0.1121], ["Si", 0.8333, 0.3333, 0.1121], ["Si", 0.0, 0.6667, 0.1121], ["Si", 0.0, 0.1667, 0.1121], ["C", 0.1667, 0.6667, 0.1261], ["C", 0.3333, 0.0, 0.1261], ["C", 0.1667, 0.1667, 0.1261], ["C", 0.3333, 0.5, 0.1261], ["C", 0.5, 0.8333, 0.1261], ["C", 0.5, 0.3333, 0.1261], ["C", 0.6667, 0.6667, 0.1261], ["C", 0.8333, 0.0, 0.1261], ["C", 0.6667, 0.1667, 0.1261], ["C", 0.8333, 0.5, 0.1261], ["C", 0.0, 0.8333, 0.1261], ["C", 0.0, 0.3333, 0.1261], ["Si", 0.1667, 0.6667, 0.1681], ["Si", 0.3333, 0.0, 0.1681], ["Si", 0.1667, 0.1667, 0.1681], ["Si", 0.3333, 0.5, 0.1681], ["Si", 0.5, 0.8333, 0.1681], ["Si", 0.5, 0.3333, 0.1681], ["Si", 0.6667, 0.6667, 0.1681], ["Si", 0.8333, 0.0, 0.1681], ["Si", 0.6667, 0.1667, 0.1681], ["Si", 0.8333, 0.5, 0.1681], ["Si", 0.0, 0.8333, 0.1681], ["Si", 0.0, 0.3333, 0.1681], ["C", 1.0, 0.5, 0.182], ["C", 0.1667, 0.8333, 0.182], ["C", 0.0, 0.0, 0.182], ["C", 0.1667, 0.3333, 0.182], ["C", 0.3333, 0.6667, 0.182], ["C", 0.3333, 0.1667, 0.182], ["C", 0.5, 0.5, 0.182], ["C", 0.6667, 0.8333, 0.182], ["C", 0.5, 1.0, 0.182], ["C", 0.6667, 0.3333, 0.182], ["C", 0.8333, 0.6667, 0.182], ["C", 0.8333, 0.1667, 0.182], ["Si", 1.0, 0.5, 0.2241], ["Si", 0.1667, 0.8333, 0.2241], ["Si", 0.0, 0.0, 0.2241], ["Si", 0.1667, 0.3333, 0.2241], ["Si", 0.3333, 0.6667, 0.2241], ["Si", 0.3333, 0.1667, 0.2241], ["Si", 0.5, 0.5, 0.2241], ["Si", 0.6667, 0.8333, 0.2241], ["Si", 0.5, 1.0, 0.2241], ["Si", 0.6667, 0.3333, 0.2241], ["Si", 0.8333, 0.6667, 0.2241], ["Si", 0.8333, 0.1667, 0.2241], ["C", 0.1667, 0.6667, 0.2382], ["C", 0.3333, 0.0, 0.2382], ["C", 0.1667, 0.1667, 0.2382], ["C", 0.3333, 0.5, 0.2382], ["C", 0.5, 0.8333, 0.2382], ["C", 0.5, 0.3333, 0.2382], ["C", 0.6667, 0.6667, 0.2382], ["C", 0.8333, 0.0, 0.2382], ["C", 0.6667, 0.1667, 0.2382], ["C", 0.8333, 0.5, 0.2382], ["C", 0.0, 0.8333, 0.2382], ["C", 0.0, 0.3333, 0.2382], ["H", 0.1667, 0.6667, 0.262], ["H", 0.3333, 0.0, 0.262], ["H", 0.1667, 0.1667, 0.262], ["H", 0.3333, 0.5, 0.262], ["H", 0.5, 0.8333, 0.262], ["H", 0.5, 0.3333, 0.262], ["H", 0.6667, 0.6667, 0.262], ["H", 0.8333, 0.0, 0.262], ["H", 0.6667, 0.1667, 0.262], ["H", 0.8333, 0.5, 0.262], ["H", 0.0, 0.8333, 0.262], ["H", 0.0, 0.3333, 0.262], ["Ti", 0.1928, 0.7029, 0.9322], ["O", 0.1209, 0.2263, 0.7925], ["O", 0.6689, 0.3418, 0.6455], ["O", 0.1897, 0.8316, 0.6475], ["Ti", 0.6806, 0.6868, 0.9371], ["O", 0.4947, 0.481, 0.6473], ["O", 0.3458, 0.9307, 0.8104], ["O", 0.7357, 0.4866, 0.8191], ["Ti", 0.8684, 0.0329, 0.9366], ["Ti", 0.6601, 0.5021, 0.6705], ["Ti", 0.5213, 0.8514, 0.749], ["O", 0.0376, 0.2654, 0.7374], ["O", 0.0021, 0.979, 0.7512], ["Tb", 0.8719, 0.2283, 0.8796], ["Ti", 0.3452, 0.4186, 0.7942], ["O", 0.5484, 0.6648, 0.9097], ["O", 0.5287, 0.5622, 0.7989], ["O", 0.1701, 0.821, 0.9615], ["Ti", 0.8297, 0.3412, 0.6696], ["O", 0.1828, 0.1538, 0.7028], ["O", 0.5011, 0.8762, 0.6968], ["O", 0.6745, 0.5165, 0.9189], ["O", 0.7532, 0.2677, 0.8459], ["O", 0.3462, 0.8414, 0.7499], ["Ti", 0.987, 0.8466, 0.7802], ["O", 0.1774, 0.5035, 0.911], ["O", 0.146, 0.988, 0.809], ["O", 0.5086, 0.1988, 0.9166], ["O", 0.1972, 0.6842, 0.8361], ["O", 0.5236, 0.0281, 0.9631], ["O", 0.003, 0.8531, 0.864], ["O", 0.0115, 0.1884, 0.915], ["Ti", 0.4115, 0.2092, 0.8818], ["O", 0.1768, 0.3316, 0.6465], ["O", 0.6841, 0.6764, 0.8548], ["O", 0.5899, 0.4433, 0.7478], ["O", 0.498, 0.9848, 0.647], ["O", 0.5218, 0.5131, 0.9641], ["O", 0.3759, 0.3606, 0.9105], ["Ti", 0.1475, 0.7388, 0.7327], ["O", 0.1142, 0.7696, 0.7747], ["Ti", 0.7759, 0.5376, 0.7348], ["Ti", 0.1315, 0.1824, 0.7554], ["Ti", 0.8424, 0.8487, 0.8715], ["O", 0.9714, 0.3547, 0.6965], ["O", 0.3242, 0.1801, 0.6469], ["O", 0.6999, 0.067, 0.7506], ["Ti", 0.3222, 0.8071, 0.671], ["O", 0.7138, 0.1654, 0.6943], ["O", 0.3375, 0.6837, 0.6459], ["O", 0.6696, 0.6093, 0.7039], ["Ti", 0.6561, 0.1569, 0.9357], ["O", 0.3583, 0.2093, 0.9645], ["O", 0.8294, 0.0055, 0.6995], ["Ti", 0.346, 0.1249, 0.7172], ["O", 0.5127, 0.6834, 0.7377], ["O", 0.0007, 0.6341, 0.9135], ["O", 0.5442, 0.3823, 0.8636], ["O", 0.3061, 0.4599, 0.701], ["Ti", 0.5296, 0.5449, 0.8789], ["O", 0.8685, 0.8352, 0.8112], ["Tb", 0.2239, 0.8824, 0.8598], ["Ti", 0.2928, 0.2996, 0.6726], ["O", 0.8176, 0.1525, 0.9636], ["O", 0.4552, 0.3299, 0.6971], ["O", 0.3208, 0.3841, 0.7546], ["O", 0.2899, 0.1217, 0.7575], ["O", 0.8045, 0.645, 0.6472], ["O", 0.8195, 0.6644, 0.7702], ["O", 0.8244, 0.6566, 0.963], ["Ti", 0.8557, 0.5119, 0.9345], ["O", 0.9866, 0.5083, 0.9636], ["O", 0.9865, 0.0191, 0.9641], ["O", 0.1369, 0.565, 0.7477], ["O", 0.8274, 0.8573, 0.9142], ["O", 0.7751, 0.4504, 0.6946], ["O", 0.1967, 0.6598, 0.6974], ["Ti", 0.7169, 0.6367, 0.8089], ["O", 1.0, 0.9841, 0.6484], ["O", 0.7148, 0.0552, 0.9132], ["O", 0.9708, 0.7162, 0.7209], ["O", 0.2796, 0.8209, 0.9022], ["Ti", 0.6542, 0.9825, 0.6722], ["O", 0.2223, 0.1106, 0.8742], ["Ti", 0.2134, 0.5211, 0.8442], ["O", 0.2552, 0.5243, 0.8047], ["Ti", 0.1924, 0.3587, 0.9235], ["O", 0.5578, 0.2001, 0.7939], ["O", 0.6658, 0.8532, 0.6466], ["O", 0.4525, 0.1144, 0.8537], ["Ti", 0.4824, 0.5064, 0.7254], ["O", 0.238, 0.9339, 0.7059], ["Ti", 0.1471, 0.4707, 0.7155], ["Ti", 0.6212, 0.2992, 0.8332], ["O", 0.9717, 0.4774, 0.6452], ["O", 0.5174, 0.1506, 0.7294], ["Ti", 0.2904, 0.7615, 0.7937], ["O", 0.1784, 0.3479, 0.9634], ["O", 0.8051, 0.3323, 0.9163], ["O", 0.8097, 0.1674, 0.6456], ["O", 0.3151, 0.6743, 0.9613], ["Tb", 0.088, 0.1228, 0.8383], ["Ti", 0.8504, 0.1603, 0.7189], ["Ti", 0.4987, 0.3444, 0.9405], ["O", 0.8747, 0.0265, 0.8605], ["Tb", 0.0009, 0.9226, 0.6934], ["O", 0.8048, 0.3858, 0.7497], ["Ti", 0.6493, 0.2147, 0.758], ["Ti", 0.3365, 0.0996, 0.7969], ["O", 0.3786, 0.5348, 0.8591], ["O", 0.0788, 0.3337, 0.8523], ["O", 0.3576, 0.2652, 0.8148], ["O", 0.4835, 0.8045, 0.7876], ["O", 0.6883, 0.8345, 0.9635], ["O", 0.6624, 0.3351, 0.964]]}, "structure_after_r2scan": {"lattice_angstrom": [[9.228, 5.328, 0.0], [-9.228, 5.328, 0.0], [0.0, 0.0, 44.936]], "sites_fractional": [["Si", 0.9967, 0.4951, 0.6092], ["Si", 0.168, 0.83, 0.6112], ["Si", 0.0002, 0.9953, 0.6119], ["Si", 0.1668, 0.3295, 0.6102], ["Si", 0.3336, 0.666, 0.6092], ["Si", 0.3312, 0.1645, 0.6098], ["Si", 0.4984, 0.4955, 0.6104], ["Si", 0.6669, 0.8336, 0.6099], ["Si", 0.4995, 0.9967, 0.6097], ["Si", 0.6652, 0.3305, 0.6086], ["Si", 0.83, 0.6615, 0.6103], ["Si", 0.8314, 0.1635, 0.6089], ["C", 0.165, 0.6632, 0.5963], ["C", 0.3329, 0.9981, 0.5968], ["C", 0.1646, 0.1627, 0.5961], ["C", 0.3334, 0.4983, 0.5967], ["C", 0.5, 0.8318, 0.5953], ["C", 0.4987, 0.3306, 0.5957], ["C", 0.6646, 0.6647, 0.5968], ["C", 0.835, 0.9982, 0.5963], ["C", 0.6644, 0.1638, 0.5955], ["C", 0.8317, 0.4977, 0.5953], ["C", 0.9994, 0.8284, 0.5974], ["C", 0.0003, 0.33, 0.5961], ["Si", 0.166, 0.6661, 0.5541], ["Si", 0.3331, 0.9997, 0.5542], ["Si", 0.1658, 0.1656, 0.5542], ["Si", 0.3335, 0.4997, 0.5541], ["Si", 0.5002, 0.8332, 0.5537], ["Si", 0.4996, 0.3328, 0.5538], ["Si", 0.6661, 0.6663, 0.5542], ["Si", 0.8341, 0.9998, 0.5542], ["Si", 0.6657, 0.1659, 0.5536], ["Si", 0.8331, 0.5, 0.5536], ["Si", 1.0, 0.8322, 0.5546], ["Si", 0.0003, 0.3324, 0.5539], ["C", 0.1667, 0.5, 0.5399], ["C", 0.3333, 0.8333, 0.5399], ["C", 0.1667, 1.0, 0.5399], ["C", 0.3333, 0.3333, 0.5399], ["C", 0.5, 0.6667, 0.5399], ["C", 0.5, 0.1667, 0.5399], ["C", 0.6667, 0.5, 0.5399], ["C", 0.8333, 0.8333, 0.5399], ["C", 0.6667, 1.0, 0.5399], ["C", 0.8333, 0.3333, 0.5399], ["C", 0.0, 0.6667, 0.5399], ["C", 0.0, 0.1667, 0.5399], ["Si", 0.1667, 0.5, 0.4978], ["Si", 0.3333, 0.8333, 0.4978], ["Si", 0.1667, 1.0, 0.4978], ["Si", 0.3333, 0.3333, 0.4978], ["Si", 0.5, 0.6667, 0.4978], ["Si", 0.5, 0.1667, 0.4978], ["Si", 0.6667, 0.5, 0.4978], ["Si", 0.8333, 0.8333, 0.4978], ["Si", 0.6667, 1.0, 0.4978], ["Si", 0.8333, 0.3333, 0.4978], ["Si", 0.0, 0.6667, 0.4978], ["Si", 0.0, 0.1667, 0.4978], ["C", 0.1667, 0.6667, 0.4837], ["C", 0.3333, 0.0, 0.4837], ["C", 0.1667, 0.1667, 0.4837], ["C", 0.3333, 0.5, 0.4837], ["C", 0.5, 0.8333, 0.4837], ["C", 0.5, 0.3333, 0.4837], ["C", 0.6667, 0.6667, 0.4837], ["C", 0.8333, 0.0, 0.4837], ["C", 0.6667, 0.1667, 0.4837], ["C", 0.8333, 0.5, 0.4837], ["C", 0.0, 0.8333, 0.4837], ["C", 0.0, 0.3333, 0.4837], ["Si", 0.1667, 0.6667, 0.4417], ["Si", 0.3333, 0.0, 0.4417], ["Si", 0.1667, 0.1667, 0.4417], ["Si", 0.3333, 0.5, 0.4417], ["Si", 0.5, 0.8333, 0.4417], ["Si", 0.5, 0.3333, 0.4417], ["Si", 0.6667, 0.6667, 0.4417], ["Si", 0.8333, 0.0, 0.4417], ["Si", 0.6667, 0.1667, 0.4417], ["Si", 0.8333, 0.5, 0.4417], ["Si", 0.0, 0.8333, 0.4417], ["Si", 0.0, 0.3333, 0.4417], ["C", 1.0, 0.5, 0.4279], ["C", 0.1667, 0.8333, 0.4279], ["C", 0.0, 0.0, 0.4279], ["C", 0.1667, 0.3333, 0.4279], ["C", 0.3333, 0.6667, 0.4279], ["C", 0.3333, 0.1667, 0.4279], ["C", 0.5, 0.5, 0.4279], ["C", 0.6667, 0.8333, 0.4279], ["C", 0.5, 1.0, 0.4279], ["C", 0.6667, 0.3333, 0.4279], ["C", 0.8333, 0.6667, 0.4279], ["C", 0.8333, 0.1667, 0.4279], ["Si", 1.0, 0.5, 0.3857], ["Si", 0.1667, 0.8333, 0.3857], ["Si", 0.0, 0.0, 0.3857], ["Si", 0.1667, 0.3333, 0.3857], ["Si", 0.3333, 0.6667, 0.3857], ["Si", 0.3333, 0.1667, 0.3857], ["Si", 0.5, 0.5, 0.3857], ["Si", 0.6667, 0.8333, 0.3857], ["Si", 0.5, 1.0, 0.3857], ["Si", 0.6667, 0.3333, 0.3857], ["Si", 0.8333, 0.6667, 0.3857], ["Si", 0.8333, 0.1667, 0.3857], ["C", 0.1667, 0.6667, 0.3717], ["C", 0.3333, 0.0, 0.3717], ["C", 0.1667, 0.1667, 0.3717], ["C", 0.3333, 0.5, 0.3717], ["C", 0.5, 0.8333, 0.3717], ["C", 0.5, 0.3333, 0.3717], ["C", 0.6667, 0.6667, 0.3717], ["C", 0.8333, 0.0, 0.3717], ["C", 0.6667, 0.1667, 0.3717], ["C", 0.8333, 0.5, 0.3717], ["C", 0.0, 0.8333, 0.3717], ["C", 0.0, 0.3333, 0.3717], ["H", 0.1667, 0.6667, 0.3479], ["H", 0.3333, 0.0, 0.3479], ["H", 0.1667, 0.1667, 0.3479], ["H", 0.3333, 0.5, 0.3479], ["H", 0.5, 0.8333, 0.3479], ["H", 0.5, 0.3333, 0.3479], ["H", 0.6667, 0.6667, 0.3479], ["H", 0.8333, 0.0, 0.3479], ["H", 0.6667, 0.1667, 0.3479], ["H", 0.8333, 0.5, 0.3479], ["H", 0.0, 0.8333, 0.3479], ["H", 0.0, 0.3333, 0.3479], ["Si", 0.9992, 0.5034, 0.0001], ["Si", 0.1671, 0.8353, 0.9991], ["Si", 0.9988, 0.0022, 0.0009], ["Si", 0.1681, 0.3365, 0.9989], ["Si", 0.3284, 0.6694, 0.9971], ["Si", 0.3354, 0.172, 0.0006], ["Si", 0.5024, 0.5036, 0.0008], ["Si", 0.6687, 0.8345, 0.0001], ["Si", 0.5032, 0.0044, 0.999], ["Si", 0.6672, 0.3348, 0.0014], ["Si", 0.8333, 0.6664, 0.9998], ["Si", 0.8323, 0.1659, 0.0006], ["C", 0.166, 0.6689, 0.0139], ["C", 0.3346, 0.0029, 0.0128], ["C", 0.1672, 0.1693, 0.0136], ["C", 0.3342, 0.5041, 0.0124], ["C", 0.4995, 0.8342, 0.012], ["C", 0.5015, 0.3368, 0.0148], ["C", 0.6682, 0.6688, 0.0143], ["C", 0.8324, 0.0008, 0.0148], ["C", 0.6679, 0.1689, 0.0144], ["C", 0.833, 0.5012, 0.0145], ["C", 0.0002, 0.8348, 0.0131], ["C", 0.0004, 0.335, 0.0128], ["Si", 0.1667, 0.6671, 0.0557], ["Si", 0.3335, 0.0002, 0.0555], ["Si", 0.1668, 0.1672, 0.0558], ["Si", 0.3333, 0.5011, 0.0553], ["Si", 0.4995, 0.833, 0.0551], ["Si", 0.5003, 0.334, 0.0564], ["Si", 0.667, 0.667, 0.0561], ["Si", 0.8327, 0.9999, 0.0563], ["Si", 0.6669, 0.1668, 0.0562], ["Si", 0.8333, 0.5003, 0.0562], ["Si", 1.0, 0.8332, 0.0556], ["Si", 0.0001, 0.3336, 0.0555], ["C", 0.1667, 0.5, 0.0699], ["C", 0.3333, 0.8333, 0.0699], ["C", 0.1667, 1.0, 0.0699], ["C", 0.3333, 0.3333, 0.0699], ["C", 0.5, 0.6667, 0.0699], ["C", 0.5, 0.1667, 0.0699], ["C", 0.6667, 0.5, 0.0699], ["C", 0.8333, 0.8333, 0.0699], ["C", 0.6667, 1.0, 0.0699], ["C", 0.8333, 0.3333, 0.0699], ["C", 0.0, 0.6667, 0.0699], ["C", 0.0, 0.1667, 0.0699], ["Si", 0.1667, 0.5, 0.1121], ["Si", 0.3333, 0.8333, 0.1121], ["Si", 0.1667, 1.0, 0.1121], ["Si", 0.3333, 0.3333, 0.1121], ["Si", 0.5, 0.6667, 0.1121], ["Si", 0.5, 0.1667, 0.1121], ["Si", 0.6667, 0.5, 0.1121], ["Si", 0.8333, 0.8333, 0.1121], ["Si", 0.6667, 1.0, 0.1121], ["Si", 0.8333, 0.3333, 0.1121], ["Si", 0.0, 0.6667, 0.1121], ["Si", 0.0, 0.1667, 0.1121], ["C", 0.1667, 0.6667, 0.1261], ["C", 0.3333, 0.0, 0.1261], ["C", 0.1667, 0.1667, 0.1261], ["C", 0.3333, 0.5, 0.1261], ["C", 0.5, 0.8333, 0.1261], ["C", 0.5, 0.3333, 0.1261], ["C", 0.6667, 0.6667, 0.1261], ["C", 0.8333, 0.0, 0.1261], ["C", 0.6667, 0.1667, 0.1261], ["C", 0.8333, 0.5, 0.1261], ["C", 0.0, 0.8333, 0.1261], ["C", 0.0, 0.3333, 0.1261], ["Si", 0.1667, 0.6667, 0.1681], ["Si", 0.3333, 0.0, 0.1681], ["Si", 0.1667, 0.1667, 0.1681], ["Si", 0.3333, 0.5, 0.1681], ["Si", 0.5, 0.8333, 0.1681], ["Si", 0.5, 0.3333, 0.1681], ["Si", 0.6667, 0.6667, 0.1681], ["Si", 0.8333, 0.0, 0.1681], ["Si", 0.6667, 0.1667, 0.1681], ["Si", 0.8333, 0.5, 0.1681], ["Si", 0.0, 0.8333, 0.1681], ["Si", 0.0, 0.3333, 0.1681], ["C", 1.0, 0.5, 0.182], ["C", 0.1667, 0.8333, 0.182], ["C", 0.0, 0.0, 0.182], ["C", 0.1667, 0.3333, 0.182], ["C", 0.3333, 0.6667, 0.182], ["C", 0.3333, 0.1667, 0.182], ["C", 0.5, 0.5, 0.182], ["C", 0.6667, 0.8333, 0.182], ["C", 0.5, 1.0, 0.182], ["C", 0.6667, 0.3333, 0.182], ["C", 0.8333, 0.6667, 0.182], ["C", 0.8333, 0.1667, 0.182], ["Si", 1.0, 0.5, 0.2241], ["Si", 0.1667, 0.8333, 0.2241], ["Si", 0.0, 0.0, 0.2241], ["Si", 0.1667, 0.3333, 0.2241], ["Si", 0.3333, 0.6667, 0.2241], ["Si", 0.3333, 0.1667, 0.2241], ["Si", 0.5, 0.5, 0.2241], ["Si", 0.6667, 0.8333, 0.2241], ["Si", 0.5, 1.0, 0.2241], ["Si", 0.6667, 0.3333, 0.2241], ["Si", 0.8333, 0.6667, 0.2241], ["Si", 0.8333, 0.1667, 0.2241], ["C", 0.1667, 0.6667, 0.2382], ["C", 0.3333, 0.0, 0.2382], ["C", 0.1667, 0.1667, 0.2382], ["C", 0.3333, 0.5, 0.2382], ["C", 0.5, 0.8333, 0.2382], ["C", 0.5, 0.3333, 0.2382], ["C", 0.6667, 0.6667, 0.2382], ["C", 0.8333, 0.0, 0.2382], ["C", 0.6667, 0.1667, 0.2382], ["C", 0.8333, 0.5, 0.2382], ["C", 0.0, 0.8333, 0.2382], ["C", 0.0, 0.3333, 0.2382], ["H", 0.1667, 0.6667, 0.262], ["H", 0.3333, 0.0, 0.262], ["H", 0.1667, 0.1667, 0.262], ["H", 0.3333, 0.5, 0.262], ["H", 0.5, 0.8333, 0.262], ["H", 0.5, 0.3333, 0.262], ["H", 0.6667, 0.6667, 0.262], ["H", 0.8333, 0.0, 0.262], ["H", 0.6667, 0.1667, 0.262], ["H", 0.8333, 0.5, 0.262], ["H", 0.0, 0.8333, 0.262], ["H", 0.0, 0.3333, 0.262], ["Ti", 0.1891, 0.7179, 0.9353], ["O", 0.1369, 0.2189, 0.7917], ["O", 0.6724, 0.3369, 0.6456], ["O", 0.1894, 0.8312, 0.6478], ["Ti", 0.6731, 0.6736, 0.9376], ["O", 0.4976, 0.4759, 0.6474], ["O", 0.3573, 0.9226, 0.811], ["O", 0.743, 0.4774, 0.8195], ["Ti", 0.8607, 0.0128, 0.9379], ["Ti", 0.666, 0.4955, 0.6701], ["Ti", 0.5356, 0.8446, 0.7498], ["O", 0.0473, 0.2545, 0.7363], ["O", 0.0157, 0.972, 0.7507], ["Tb", 0.9027, 0.2395, 0.8826], ["Ti", 0.3589, 0.4119, 0.794], ["O", 0.5432, 0.6502, 0.9089], ["O", 0.5431, 0.5577, 0.7984], ["O", 0.1687, 0.8339, 0.9626], ["Ti", 0.8357, 0.3352, 0.6691], ["O", 0.1978, 0.1484, 0.7022], ["O", 0.5057, 0.8718, 0.6961], ["O", 0.6758, 0.5099, 0.9186], ["O", 0.7678, 0.2657, 0.8488], ["O", 0.3548, 0.8214, 0.7507], ["Ti", 0.9992, 0.8377, 0.7794], ["O", 0.1399, 0.4311, 0.9024], ["O", 0.1604, 0.9796, 0.8078], ["O", 0.5136, 0.1916, 0.917], ["O", 0.21, 0.6743, 0.8369], ["O", 0.5241, 0.0237, 0.963], ["O", 0.0092, 0.851, 0.8637], ["O", 0.0148, 0.1528, 0.9151], ["Ti", 0.4185, 0.1998, 0.8815], ["O", 0.1833, 0.3288, 0.6467], ["O", 0.692, 0.6684, 0.855], ["O", 0.6011, 0.4397, 0.7478], ["O", 0.5003, 0.9836, 0.647], ["O", 0.5202, 0.5073, 0.9638], ["O", 0.3787, 0.3463, 0.91], ["Ti", 0.1556, 0.726, 0.733], ["O", 0.1274, 0.7606, 0.7751], ["Ti", 0.7855, 0.5292, 0.7346], ["Ti", 0.1456, 0.1766, 0.7544], ["Ti", 0.846, 0.8406, 0.8728], ["O", 0.9812, 0.3432, 0.6945], ["O", 0.3293, 0.1755, 0.6464], ["O", 0.7141, 0.0572, 0.7505], ["Ti", 0.3273, 0.8092, 0.6706], ["O", 0.7222, 0.1594, 0.6949], ["O", 0.3387, 0.6836, 0.6457], ["O", 0.6783, 0.6035, 0.7037], ["Ti", 0.662, 0.1506, 0.9361], ["O", 0.355, 0.2025, 0.9644], ["O", 0.8381, 0.9966, 0.6985], ["Ti", 0.3612, 0.1209, 0.7163], ["O", 0.5255, 0.6781, 0.7381], ["O", 0.0032, 0.6321, 0.914], ["O", 0.5537, 0.372, 0.8638], ["O", 0.3171, 0.4544, 0.701], ["Ti", 0.5352, 0.5336, 0.8783], ["O", 0.8826, 0.8322, 0.8103], ["Tb", 0.2313, 0.8755, 0.8596], ["Ti", 0.3045, 0.2984, 0.6714], ["O", 0.8189, 0.1469, 0.9638], ["O", 0.4691, 0.3268, 0.6966], ["O", 0.335, 0.377, 0.7545], ["O", 0.3019, 0.1135, 0.7564], ["O", 0.8066, 0.6408, 0.6471], ["O", 0.8302, 0.6553, 0.7706], ["O", 0.8223, 0.6515, 0.9632], ["Ti", 0.8564, 0.508, 0.935], ["O", 0.9919, 0.5144, 0.9639], ["O", 0.9846, 0.0078, 0.9648], ["O", 0.1288, 0.5464, 0.7456], ["O", 0.8242, 0.8414, 0.9151], ["O", 0.7844, 0.4454, 0.6946], ["O", 0.2059, 0.6542, 0.6968], ["Ti", 0.7299, 0.6301, 0.8091], ["O", 0.004, 0.9843, 0.6477], ["O", 0.7224, 0.052, 0.9133], ["O", 0.9823, 0.71, 0.7215], ["O", 0.2802, 0.8238, 0.9041], ["Ti", 0.6569, 0.9789, 0.6716], ["O", 0.2309, 0.1061, 0.8718], ["Ti", 0.2179, 0.5042, 0.8427], ["O", 0.2688, 0.5211, 0.8032], ["Ti", 0.1878, 0.3244, 0.9228], ["O", 0.5734, 0.1853, 0.7949], ["O", 0.6676, 0.8494, 0.6462], ["O", 0.465, 0.105, 0.8545], ["Ti", 0.4947, 0.5014, 0.7249], ["O", 0.256, 0.9291, 0.7053], ["Ti", 0.1546, 0.4658, 0.7126], ["Ti", 0.6332, 0.2873, 0.8342], ["O", 0.975, 0.4749, 0.6452], ["O", 0.5287, 0.1429, 0.7309], ["Ti", 0.3066, 0.7546, 0.7946], ["O", 0.1744, 0.343, 0.9625], ["O", 0.8111, 0.3297, 0.9177], ["O", 0.8119, 0.1638, 0.6452], ["O", 0.3071, 0.6727, 0.961], ["Tb", 0.0804, 0.099, 0.8365], ["Ti", 0.8614, 0.1505, 0.7181], ["Ti", 0.4993, 0.3335, 0.9408], ["O", 0.8741, 0.0143, 0.8614], ["Tb", 0.0155, 0.9184, 0.6917], ["O", 0.8128, 0.3774, 0.7498], ["Ti", 0.6642, 0.2034, 0.7588], ["Ti", 0.3503, 0.0928, 0.7957], ["O", 0.3824, 0.5104, 0.8568], ["O", 0.0799, 0.3164, 0.8466], ["O", 0.3792, 0.2596, 0.8129], ["O", 0.5018, 0.8029, 0.7886], ["O", 0.6864, 0.8301, 0.9632], ["O", 0.6641, 0.3326, 0.9642]]}, "definitions": "The barrier for holes is the channel's valence edge less the insulator's, and that for electrons is the insulator's conduction edge less the channel's. By our own rule, the glass's valence edge passes over one filled level for every 20 anions, which in oxides usually puts it 0.2 to 0.7 eV under the highest, and with nitrogen can put it further. Its conduction edge passes over up to as many empty levels that are spread over fewer than ten atoms.", "run_times": ["r²SCAN and HSE06 on the channel's crystal in our DFT code (8 atoms): 8 s on 16 vCPUs (Intel Xeon).", "melt, quench and vibrations of the glass with PET-MAD, 6 runs (106 atoms): 2,047 to 2,187 s each on 4 vCPUs (AMD EPYC).", "r²SCAN relaxation of the glass in our DFT code, 6 runs (106 atoms): 229 to 1,179 s each on 16 vCPUs (AMD EPYC, Intel Xeon).", "levels of the glass in our DFT code, once with HSE06 and twice with dielectric-dependent PBE0, 6 runs (106 atoms): 291 to 486 s each on 16 vCPUs (AMD EPYC, Intel Xeon).", "melt and quench of the insulator on the channel with PET-MAD, 10 runs (283 atoms): 989 to 1,533 s each on 16 vCPUs (AMD EPYC, Intel Xeon).", "r²SCAN relaxation of the stack in our DFT code, 10 runs (379 atoms): 213 to 399 s each on 16 vCPUs (AMD EPYC, Intel Xeon)."]}